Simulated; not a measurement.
{"formula": "La5YAg4", "space_group": "P4/mmm", "property": "magnetic ground state among collinear orders", "method": {"name": "r²SCAN", "program": "dft", "known_error": "On metals with no moment on V to Ni or in an f shell in our tests, it told rightly whether a magnet has a net moment or is an antiferromagnet in 4 of 7, gave moments to 7 of 18 that have no magnetic order, and made weak magnets' moments several times too large. Its competing phases and elements may have used any of our builds. Put on one zero, their energies agreed within 0.13 meV per atom in nine of ten, but about one magnetic run in fifty ended in another state."}, "notes": ["The moments are spins alone, and a site's is that within a sphere whose radius is about 0.4 of its atom's shortest bond.", "A label such as La3 counts that element's sites, in the structure's order.", "r²SCAN can give a metal moments that are too large, or that the real one lacks, and can choose the wrong order."], "caution": "Some of these results are doubtful; see the notes after them.", "structure": {"cell": {"a": 3.817, "c": 20.246}, "sites": [["La", "1a", 0, 0, 0], ["La", "2g", 0, 0, 0.1881], ["La", "2g", 0, 0, 0.3763], ["Y", "1d", 0.5, 0.5, 0.5], ["Ag", "2h", 0.5, 0.5, 0.0935], ["Ag", "2h", 0.5, 0.5, 0.2848]], "relaxed_in": "r²SCAN", "starting_structure": "a calculated one from the Alexandria database"}, "values": {"magnetic_order": "antiferromagnetic", "kind_of_order_is_decided_in_this_method": true, "net_moment_μB_per_formula_unit": 0.0, "site_moments_μB": {"La3": [0.25, -0.25]}, "list_of_orders": [{"order": "the ground state's order (spins opposed in all of the La3–La3 pairs at 5.21 Å and all at 15.29 Å)", "energy_meV_per_magnetic_atom": -29}, {"order": "parallel spins (0.6 μB on Y)", "energy_meV_per_magnetic_atom": 0}, {"order": "spins opposed in half of the La3–Y pairs at 3.75 Å, half of the Y–Y pairs at 3.80 Å, none of the La3–La3 pairs at 5.21 Å and none at 15.29 Å (0.1 μB on La and 0.2 μB on Y)", "energy_meV_per_magnetic_atom": 3.6}]}, "ground_state": {"method": "r²SCAN", "program": "dft", "energy_above_hull_meV_per_atom": 27}, "notes_on_the_results": {"notes": ["By their coarse meshes of k-points, the list's energies can be several meV off.", "Spins are parallel out to 3.82 Å, and opposed in all of the La3–La3 pairs at 5.01 Å and in none at 5.40 Å. The spins form alternating (001) layers, 5.0 to 15.2 Å apart.", "This is the lowest state found from 14 collinear starts. The list's distances and energies, per magnetic atom, are from rougher runs with fewer k-points, on the structure relaxed from parallel spins. With the two compared states relaxed and with the full k-points, this state lies 32 meV per magnetic atom below parallel spins. The list leaves out further states, from +4.4 up. The atoms that count as magnetic here are 2/5 of the La."]}}